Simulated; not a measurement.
{"formula": "CdBeS2", "space_group": "I-42d", "property": "second-order optical susceptibility", "method": {"name": "r²SCAN perturbation theory to third order, for the electrons at low frequency with the ions held", "program": "The DFT code, with our own scripts for the figures over directions", "known_error": "In our tests on 17 crystals with gaps over 1.5 eV in r²SCAN, a main entry was typically 15% from the one measured with infrared light and at worst 3 times it, in NaNO₂, and small entries were far rougher."}, "notes": ["The response has local fields but no excitons, and keeps r²SCAN's own gap, which is about 3.0 eV on its k-mesh, though a mesh can miss the band edges.", "d is half of χ⁽²⁾, in Voigt's notation with x, y and z along a, b and c. Symmetry, and Kleinman's at low frequency, gives the entries that aren't listed, and all change sign in the inverted crystal.", "A powder's d is Kurtz and Perry's root mean square over orientations, which ignores phase matching. The largest d is a size, without its sign.", "The remaining notes are on the crystal's structure and ground state.", "The gap in r²SCAN is typically 20 to 30% too narrow, by our tests."], "values": {"powder_d_pm_per_V": 7.62, "largest_d_with_pump_and_harmonic_polarised_alike_pm_per_V": 10.4, "light_polarised_for_that_d": "at θ = 55° from z and φ = 45° from x", "d_pm_per_V": {"d14": 9.01}, "refractive_indices_for_light_polarised": {"across c": 2.345, "along c": 2.26}, "miller_ratio_pm_per_V": 0.091}, "structure": {"cell": {"a": 5.47, "c": 10.183}, "sites": [["Cd", "4a", 0, 0, 0], ["Be", "4b", 0, 0, 0.5], ["S", "8d", 0.3137, 0.25, 0.125]], "relaxed_in": "r²SCAN", "starting_structure": "a calculated one from the Alexandria database"}, "ground_state": {"method": "r²SCAN", "program": "dft", "energy_above_hull_meV_per_atom": 36, "magnetic_order": "none"}, "notes_on_the_results": {"notes": ["Miller's ratio is the powder's d over the cube of the mean linear susceptibility. The run bounds its own numerical error at 0.01 pm/V in an entry of d."]}, "run_times": {"this_property": ["r²SCAN DFPT Raman tensors and χ⁽²⁾ with their ground state (8 atoms, 5×5×5 k-mesh, further k-points of its own for the field's response): 45 s on 16 vCPUs (AMD EPYC)."]}}